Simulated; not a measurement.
{"formula": "NbCo3Ga2", "space_group": "P4/mmm", "property": "magnetic ground state among collinear orders", "method": {"name": "r²SCAN", "program": "dft", "known_error": "On metals of V to Ni other than oxides and halides in our tests, it told rightly whether a magnet has a net moment or is an antiferromagnet in 82 of 96, made strong magnets' net moments 14% too large on average, and gave moments to 13 of 22 that have no magnetic order. Its competing phases and elements may have used any of our builds. Put on one zero, their energies agreed within 0.13 meV per atom in nine of ten, but about one magnetic run in fifty ended in another state."}, "notes": ["The moments are spins alone, and a site's is that within a sphere whose radius is about 0.4 of its atom's shortest bond.", "A label such as Co1 counts that element's sites, in the structure's order.", "r²SCAN puts the magnetic metals Cr, Fe and Co too low in energy beside many of their compounds, so one that has been made can seem unstable, most of all where that element is among its competing phases.", "Plain r²SCAN's moments in the antiferromagnetic metals that we tested were about right where the measured ones are large, but 1 to 2 μB too high where those are about 2 μB or less. Plain r²SCAN also gives moments, small or large, to many metals that have no magnetic order."], "caution": "Some of these results are doubtful; see the notes after them.", "structure": {"cell": {"a": 2.852, "c": 9.355}, "sites": [["Nb", "1a", 0, 0, 0], ["Co", "1d", 0.5, 0.5, 0.5], ["Co", "2h", 0.5, 0.5, 0.1877], ["Ga", "2g", 0, 0, 0.3431]], "relaxed_in": "r²SCAN", "starting_structure": "a guess, made by putting other elements into a known structure and scaling its cell"}, "values": {"magnetic_order": "antiferromagnetic", "kind_of_order_is_decided_in_this_method": true, "net_moment_μB_per_formula_unit": 0.0, "site_moments_μB": {"Co1": [0.78, -0.78], "Co2": [1.35, -1.35]}, "list_of_orders": [{"order": "the ground state's order (spins opposed in all of the Co1–Co1 pairs at 2.85 Å, none of the Co1–Co2 pairs at 2.92 Å and all of the Co2–Co2 pairs at 3.51 Å)", "energy_meV_per_magnetic_atom": -82}, {"order": "spins opposed in all of the Co1–Co1 pairs at 2.85 Å, none of the Co1–Co2 pairs at 2.92 Å and none of the Co2–Co2 pairs at 3.51 Å", "energy_meV_per_magnetic_atom": -56}, {"order": "spins opposed in none of the Co1–Co1 pairs at 2.85 Å, all of the Co1–Co2 pairs at 2.92 Å and all of the Co2–Co2 pairs at 3.51 Å (0.3 to 1.1 μB on Co)", "energy_meV_per_magnetic_atom": -7.3}, {"order": "parallel spins on Co2 with Co1 opposed", "energy_meV_per_magnetic_atom": 0}]}, "ground_state": {"method": "r²SCAN", "program": "dft", "energy_above_hull_meV_per_atom": 114}, "notes_on_the_results": {"notes": ["By their coarse meshes of k-points, the list's energies can be several meV off.", "Spins are opposed in all of the Co1–Co1 pairs at 2.85 Å and in all of the Co2–Co2 pairs at 2.85 Å.", "This is the lowest state found from 21 collinear starts. The list's distances and energies, per Co, are from rougher runs with fewer k-points, on one structure close to the final one. With the two compared states relaxed and with the full k-points, this state lies 40 meV per Co below the state that parallel spins led to. Some spins of a parallel start turned over by themselves, so there is no relaxed parallel state to compare with. The list leaves out further states, from +7.4 up."]}}